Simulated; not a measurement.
{"formula": "Ba4RhSe", "space_group": "C2/m", "property": "electric field gradients and quadrupole couplings", "method": {"name": "r²SCAN+rVV10", "program": "dft", "known_error": "These runs use the DFT code's usual PAW data, as the ground state did."}, "notes": ["The gradients are for atoms at rest. Vzz is the tensor's principal value of largest size. A coupling is the size of eQVzz/h, for the isotope's tabulated quadrupole moment Q (Stone, IAEA, INDC(NDS)-0833, 2021). A site's number counts its element's sites in the structure's order.", "The gradients are those of the magnetic state, whose order, uneven filling of the orbitals or slight distortion can give a site a gradient or an asymmetry that the structure's symmetry forbids. Where it makes a site's atoms differ, the largest is given. An NQR line leaves out the hyperfine field of that order, which would split it.", "The remaining notes are on the crystal's structure and ground state.", "r²SCAN+rVV10 can give a metal moments that are too large, or that the real one lacks, and can choose the wrong order."], "caution": "Some of these results are doubtful; see the notes after them.", "structure": {"cell": {"a": 15.111, "b": 4.572, "c": 8.109, "beta": 101.11}, "sites": [["Ba", "4i", 0.1131, 0, 0.3456], ["Ba", "4i", 0.3856, 0, 0.1188], ["Rh", "2a", 0, 0, 0], ["Se", "2d", 0, 0.5, 0.5]], "relaxed_in": "r²SCAN+rVV10", "starting_structure": "a calculated one from the Alexandria database"}, "values": {"sites": {"Ba1": {"Vzz_1e21_V_per_m2": 6.08, "asymmetry": 0.58, "Vzz_axis": "at 12° to its shortest bond (to Rh)", "isotope": "137Ba", "quadrupole_coupling_size_MHz": 34.7, "highest_NQR_line_MHz": 18.3}, "Ba2": {"Vzz_1e21_V_per_m2": -4.81, "asymmetry": 0.62, "Vzz_axis": "towards a neighbouring Se", "isotope": "137Ba", "quadrupole_coupling_size_MHz": 27.4, "highest_NQR_line_MHz": 14.6}, "Rh": {"Vzz_1e21_V_per_m2": 5.7, "asymmetry": 0.34}, "Se": {"Vzz_1e21_V_per_m2": -2.58, "asymmetry": 0.85}}}, "ground_state": {"method": "r²SCAN+rVV10", "program": "dft", "energy_above_hull_meV_per_atom": 81, "magnetic_order": "ferromagnetic", "kind_of_order_is_decided_in_this_method": false}, "notes_on_the_results": {"notes": ["At Rh and Se, a coarser mesh of k-points may change the gradient by up to a quarter, or by 0.04 × 10²¹ V/m² where it is small.", "Where the asymmetry is near 1, Vzz's sign and axis say little.", "The remaining notes are on the crystal's structure and ground state.", "The magnetic order is undecided, since no order with opposed spins was tried."]}, "run_times": {"this_property": ["r²SCAN+rVV10 single point with electric field gradients (6 atoms, 1,600 k-points, spin-polarised): 4.6 min on 16 vCPUs (Intel Xeon).", "r²SCAN+rVV10 single point with electric field gradients on a coarser k-mesh as a check (6 atoms, 768 k-points, spin-polarised): 79 s on 16 vCPUs (Intel Xeon).", "Together these used 94 vCPU-minutes."]}}